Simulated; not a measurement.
{"what": "The passage of one Mg atom through monolayer 1T-HfS₂ with no defect.", "series": ["Metals through monolayer 1T-HfS₂ with no defect (the metal changes)", "Mg through openings in monolayer 1T-HfS₂ (the opening changes)", "Mg through sheets with no defect (the sheet changes)"], "method": "Plane-wave PAW DFT in our DFT code, with a smooth cutoff about 330 eV, Gaussian smearing of 0.01 eV, a dipole correction and a search for lower electronic states at each minimum and top. Structures, and every value that names no other method, are from r²SCAN+rVV10 on Γ alone, at its own lattice constant. The values of HSE06+rVV10, rev-vdW-DF2, RPBE are single points at those structures, and not their own minima or saddles. HSE06's rVV10 has our DFT code's own fitted damping. RPBE has no dispersion. Each value under energies includes the change that r²SCAN+rVV10 gave on a Γ-centred 3×3 k-mesh. The periodic cell is neutral, with one guest, and the sheet free-standing, with no substrate, metal film or field. Energies are static, with no zero-point or thermal terms, and with collinear spin and no spin–orbit coupling.", "search": "The learned potential PET-MAD-S 1.6 proposed the structures: it dropped the atom on up to ten spots of each face (or of one, where they're alike) and put it at 16 random places in the sheet, all within 2.4 Å of the cell's middle, and relaxed 8 ways through, of which 2 had their minima relaxed in DFT. The minima and tops given here were then relaxed in r²SCAN+rVV10, with every atom free and the cell fixed, the tops by a climbing elastic band. The atom was also dropped on any of the usual sites that those lacked in r²SCAN+rVV10 itself. The path is the lowest over all those hops, which may be joined through copies by symmetry. Hops that looked far lower than the highest weren't climbed. No path was tried on which the atom stays behind in place of one of the sheet's, so a lower route may exist.", "lab_check": "The barriers are unchecked, as we found no measured one for a metal's passage through a known opening. Against related measurements, mostly on supported sheets or bulk crystals, r²SCAN+rVV10 missed two of our marks. Taking a top under the free atom's energy plus 0.3 eV as passable, it gave 4 of 5 reported outcomes (3 of them inferred with DFT's help), but not the only one that was blocked, Au at bilayer silica. For K on graphene it gave a binding 46% (0.46 eV) stronger, and a height just over 7% lower, than those on graphite, against marks of 25% and 7%. It met our marks on 6 bond lengths in graphene's holes (1.2% off on average; 4 are EXAFS fits of N-doped carbon powders) and on adatoms' sites and magnetism (5 of 6 right, but not Co's site).", "known_errors": "The search can miss a lower path or minimum. A second one, with other random starts and twice the effort, moved 5 of 58 random cases' barriers by over 0.1 eV: one down by 0.4 eV (53%), and four up by 8 to 14%. Another learned potential led DFT to a barrier over 0.1 eV lower in 2 of 27 (by 4 to 5%), and to such a deeper minimum in 1 of 28 (by 7% of its binding). Cells about twice as large moved 10 barriers by 0.05 eV on average (1.5% of their mean, but 45% of the smallest), and their binding energies by up to 7%, though the cases that depend most on the k-mesh weren't among them. In 4 cases VASP, on the same structures, differed by up to 0.02 eV in the barrier (at most 8%) and up to 0.13 eV in the binding energy (29% of that one).", "definitions": "A minimum counts if the guest has pulled none of the sheet's atoms from its place, or else only where no other was found. A landing is the lowest such one that an atom dropped from that side relaxed into, which can lie within the sheet, or at which the proposed paths stopped at over 1.9 Å from the middle on that side, if the way from there has the same top. A barrier is the path's top over that landing, so it leaves out the energy to get away again afterwards. The binding energy is the free atom's and the empty sheet's, less that of the deepest minimum that counts, which needn't lie on the path. A height is over the sheet's middle plane, as that lies about the atom. The solid metal is hcp Mg.", "doubts": ["Some of these results are doubtful; see the notes after them."], "empty_sheet": {"cell": "Hf16S32", "unstrained_lattice_constant_A": 3.633, "faces_are_alike": true, "widest_straight_channel_radius_to_the_nuclei_A": 1.21, "cell_moment_muB": {"r²SCAN+rVV10": 0.0, "HSE06+rVV10": 0.0, "rev-vdW-DF2": 0.0, "RPBE": 0.0}, "highest_filled_and_lowest_empty_level_from_the_upper_vacuum_eV": {"r²SCAN+rVV10": [-6.69, -5.09], "HSE06+rVV10": [-7.04, -4.94]}}, "free_atom_moment_muB": {"r²SCAN+rVV10": 0.0, "HSE06+rVV10": 0.0, "rev-vdW-DF2": 0.0, "RPBE": 0.0}, "energies": {"barrier_from_above_eV": {"r²SCAN+rVV10": 4.07, "HSE06+rVV10": 4.01, "rev-vdW-DF2": 3.68, "RPBE": 3.55}, "binding_energy_eV": {"r²SCAN+rVV10": 1.48, "HSE06+rVV10": 1.19, "rev-vdW-DF2": 1.27, "RPBE": 0.95}, "top_over_the_free_atom_eV": {"r²SCAN+rVV10": 2.59, "HSE06+rVV10": 2.82, "rev-vdW-DF2": 2.41, "RPBE": 2.59}, "deepest_minimum_over_the_solid_metal_eV": {"r²SCAN+rVV10": 0.33}, "top_over_the_solid_metal_eV": {"r²SCAN+rVV10": 4.41}}, "agreement": {"barrier_from_above": "The 4 functionals span 0.52 eV (13% of r²SCAN+rVV10's value), and agree on the sign.", "binding_energy": "The 4 functionals span 0.53 eV (36% of r²SCAN+rVV10's value), and agree on the sign.", "top_over_the_free_atom": "The 4 functionals span 0.41 eV (16% of r²SCAN+rVV10's value), and agree on the sign."}, "rates": {"about": "log₁₀ of the passages a second of an atom at the upper landing, by Arrhenius's law with an assumed, and not calculated, attempt frequency of 10¹³ per second. It leaves out getting away on the far side, and the atom's leaving by easier ways.", "at_100_C": {"r²SCAN+rVV10": -42.0, "HSE06+rVV10": -41.2, "rev-vdW-DF2": -36.7, "RPBE": -34.9, "spread_in_decades": 7.0}, "at_400_C": {"r²SCAN+rVV10": -17.5, "HSE06+rVV10": -17.0, "rev-vdW-DF2": -14.6, "RPBE": -13.6, "spread_in_decades": 3.9}}, "landing_from_above": {"height_A": 2.56, "nearest_neighbours_A": {"S": [2.34, 2.34, 2.35]}, "guest_hirshfeld_moment_muB": 0.02, "guest_bader_charge_e": 1.68, "largest_move_of_a_sheet_atom_A": 0.17, "cell_moment_muB": {"r²SCAN+rVV10": 2.0, "HSE06+rVV10": 2.0, "rev-vdW-DF2": 2.0, "RPBE": 2.0}, "about_the_moments": "On the finer k-mesh r²SCAN+rVV10 gives the cell 0.0 μB, so these moments, and the splitting of any levels, come partly from the coarser one.", "highest_filled_and_lowest_empty_level_from_the_upper_vacuum_eV": {"r²SCAN+rVV10": [-4.47, -4.4], "HSE06+rVV10": [-4.51, -4.26]}}, "top_of_the_path": {"height_A": -0.0, "nearest_neighbours_A": {"S": [2.4, 2.4], "Hf": [2.69, 2.7, 3.24, 3.24]}, "guest_hirshfeld_moment_muB": 0.02, "guest_bader_charge_e": 1.65, "sheet_bonds_opened": ["Hf–S from 2.54 to 4.45 Å", "Hf–S from 2.54 to 4.45 Å"], "largest_move_of_a_sheet_atom_A": 1.27, "cell_moment_muB": {"r²SCAN+rVV10": 2.0, "HSE06+rVV10": 2.0, "rev-vdW-DF2": 2.0, "RPBE": 2.0}, "about_the_moments": "On the finer k-mesh r²SCAN+rVV10 gives the cell 1.12 μB, so these moments, and the splitting of any levels, come partly from the coarser one.", "highest_filled_and_lowest_empty_level_from_the_upper_vacuum_eV": {"r²SCAN+rVV10": [-5.14, -4.96], "HSE06+rVV10": [-5.18, -4.8]}, "energy_of_bending_the_sheet_alone_eV": 4.56}, "path": {"about": "From above to below, in r²SCAN+rVV10, without the finer mesh. Energies count from the landing from above, and the images' include the smearing's entropy.", "steps": [{"minimum_eV": 0.0, "height_A": 2.56, "nearest_neighbours_A": {"S": [2.34, 2.34, 2.35]}}, {"hop": "climbed", "top_eV": 3.69, "images_height_A": [2.56, 2.43, 1.83, 1.08, -0.0, -1.08, -1.83, -2.43, -2.56], "images_eV": [0.0, 0.51, 1.67, 2.9, 3.69, 2.9, 1.66, 0.51, 0.0], "images_cell_moment_muB": [2.0, 2.0, 2.0, 2.0, 2.0, 2.0, 2.0, 2.0, 2.0]}, {"minimum_eV": 0.0, "height_A": -2.56, "nearest_neighbours_A": {"S": [2.34, 2.34, 2.35]}}]}, "structures": {"about": "Cartesian positions in Å, from r²SCAN+rVV10, of the guest and of 24 of the sheet's atoms about its way.", "cell": [[14.533, 0.0, 0.0], [-7.267, 12.586, 0.0], [0.0, 0.0, 17.0]], "empty": ["Hf -0.91 1.57 0.00", "S 0.91 0.52 1.44", "S -0.91 -0.52 -1.44", "S -0.91 3.67 1.44", "S -2.72 2.62 -1.44", "Hf 0.91 -1.57 0.00", "S 2.73 -2.62 1.44", "S 0.91 -3.67 -1.44", "Hf 2.72 1.57 0.00", "S 4.54 0.53 1.44", "S 2.73 -0.52 -1.44", "Hf 0.91 4.72 0.00", "S 2.72 3.67 1.44", "S 0.91 2.62 -1.44", "Hf 4.54 -1.57 0.00", "S 4.54 2.62 -1.44", "S -4.54 -2.62 1.44", "Hf -4.54 1.57 0.00", "S -2.73 0.53 1.44", "S -4.54 -0.52 -1.44", "Hf -0.91 -4.72 0.00", "Hf -2.72 -1.57 0.00", "S -0.91 -2.62 1.44", "S -2.72 -3.67 -1.44"], "landing_from_above": ["Mg -0.90 -0.52 2.51", "Hf -0.91 1.64 -0.15", "S 0.91 0.52 1.45", "S -0.90 -0.52 -1.48", "S -0.91 3.63 1.42", "S -2.77 2.63 -1.44", "Hf 0.97 -1.61 -0.15", "S 2.69 -2.60 1.42", "S 0.89 -3.71 -1.44", "Hf 2.80 1.62 -0.01", "S 4.52 0.51 1.48", "S 2.74 -0.48 -1.47", "Hf 0.92 4.74 0.00", "S 2.71 3.66 1.48", "S 0.95 2.62 -1.47", "Hf 4.56 -1.58 0.01", "S 4.57 2.64 -1.40", "S -4.51 -2.60 1.42", "Hf -4.62 1.62 0.00", "S -2.72 0.52 1.45", "S -4.56 -0.48 -1.46", "Hf -0.91 -4.82 0.00", "Hf -2.79 -1.61 -0.16", "S -0.91 -2.61 1.45", "S -2.70 -3.71 -1.46"], "top_of_the_path": ["Mg 0.00 0.00 0.00", "Hf -1.02 2.26 1.07", "S 0.83 0.89 2.07", "S -0.83 -0.89 -2.07", "S -0.99 4.35 2.08", "S -2.48 2.69 -0.99", "Hf 1.02 -2.26 -1.07", "S 2.48 -2.69 0.99", "S 0.98 -4.35 -2.08", "Hf 2.71 1.69 0.55", "S 4.56 0.39 1.59", "S 2.53 -0.26 -1.26", "Hf 0.93 4.93 0.25", "S 2.77 3.88 1.74", "S 0.65 2.55 -0.77", "Hf 4.48 -1.58 -0.06", "S 4.40 2.58 -1.18", "S -4.40 -2.58 1.18", "Hf -4.48 1.58 0.06", "S -2.53 0.26 1.26", "S -4.56 -0.39 -1.59", "Hf -0.93 -4.93 -0.25", "Hf -2.71 -1.69 -0.55", "S -0.65 -2.55 0.77", "S -2.77 -3.88 -1.74"]}, "notes_on_the_results": {"doubts": ["The finer k-mesh moved r²SCAN+rVV10's binding energy from 1.71 to 1.48 eV, so it probably depends on the cell's size too. On that mesh the guest leaves a band partly filled, which at this coverage costs an energy that a lone atom wouldn't pay.", "The finer k-mesh moved r²SCAN+rVV10's barrier from 3.69 to 4.07 eV, so it probably depends on the cell's size too. On that mesh the guest leaves a band partly filled, which at this coverage costs an energy that a lone atom wouldn't pay."]}, "run_times": ["relaxation with r²SCAN+rVV10 in our DFT code (3 atoms): 8 s on 8 vCPUs (AMD EPYC).", "starting structures, relaxed by the learned potential PET-MAD-S 1.6 (48 atoms): 26 s on 4 vCPUs (AMD EPYC).", "r²SCAN+rVV10 relaxations in our DFT code, with searches for lower electronic states, 7 runs (48 to 49 atoms): 41 to 421 s each on 16 vCPUs (AMD EPYC, AMD EPYC 9755, Intel Xeon).", "a search for resting places and paths, by the learned potential PET-MAD-S 1.6 (49 atoms): 404 s on 8 vCPUs (AMD EPYC).", "r²SCAN+rVV10 climbing elastic band in our DFT code, with a search for lower electronic states at its top, 2 runs (49 atoms): 478 to 1,138 s each on 16 vCPUs (Intel Xeon).", "single points in our DFT code, with searches for lower electronic states, by r²SCAN+rVV10, rev-vdW-DF2, RPBE, 4 runs (1 to 49 atoms): 33 to 1,219 s each on 16 vCPUs (AMD EPYC, Intel Xeon).", "HSE06+rVV10 single point in our DFT code, started from r²SCAN+rVV10's, with searches for lower electronic states, 2 runs (49 atoms): 37 to 40 s each on one H100.", "single points in our DFT code, with searches for lower electronic states, by r²SCAN+rVV10 (48 atoms): 74 s on 16 vCPUs (Intel Xeon).", "HSE06+rVV10 single point in our DFT code, started from r²SCAN+rVV10's, with searches for lower electronic states, 2 runs (1 to 48 atoms): 12 to 24 s each on one H200.", "r²SCAN+rVV10 relaxation of the solid metal in our DFT code (2 atoms): 10 s on 8 vCPUs (Intel Xeon)."]}